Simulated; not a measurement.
{"formula": "Mo2Mn21C6", "space_group": "Fm-3m", "property": "magnetic moments under pressure", "method": {"name": "r²SCAN, from cells of slightly less and more volume with the shape and atoms relaxed, at 0 K", "program": "dft", "known_error": "In our tests of r²SCAN on three strongly magnetic metals, the net moment's fall with pressure was within 12% of the measured one in two of them, but three times too small in YFe₂, and in 29 crystals whose d ln m/d ln V was 1 or more, another meta-GGA found no magnetic order in half, and typically differed by a factor of two in the rest."}, "notes": ["r²SCAN can give V, Cr or Mn moments that are too large, or that the real metal lacks, and may then make it far too soft. In one test, on ten metals in which a third or more of the atoms were of those elements and had at least 1 μB, three bulk moduli were 24 to 43% below the measured ones, and the rest within 18%.", "The remaining notes are on the crystal's structure and ground state.", "A non-collinear magnetic order, of which none was calculated, may be lower.", "r²SCAN can give a metal moments that are too large, or that the real one lacks, and can choose the wrong order.", "r²SCAN's large moments on Mn made several metals' volumes over 5% too large in our tests."], "caution": "The crystal's structure or ground state is in some doubt; see the notes after the results.", "structure": {"cell": {"a": 10.692}, "sites": [["Mo", "8c", 0.25, 0.25, 0.25], ["Mn", "4a", 0, 0, 0], ["Mn", "32f", 0.384, 0.384, 0.384], ["Mn", "48h", 0, 0.1704, 0.1704], ["C", "24e", 0.2804, 0, 0]], "relaxed_in": "r²SCAN", "starting_structure": "a calculated one from the Alexandria database"}, "values": {"log_moment_slope_with_log_volume": 2.03, "hydrostatic_bulk_modulus_GPa": 151}, "ground_state": {"method": "r²SCAN", "program": "dft", "energy_above_hull_meV_per_atom": 100, "magnetic_order": "ferrimagnetic", "kind_of_order_is_decided_in_this_method": false}, "notes_on_the_results": {"notes": ["With 2% less and more volume (steps of 0.02 in ln V), and the shape and atoms relaxed, in the same magnetic order, the pressure changes by +3.28 and −2.78 GPa, which is a bulk modulus of 151 GPa.", "The integral of the spin density's size, which is 1.82 μB per atom, changes by −3.94% when squeezed and by +4.20% when stretched, so d ln m/d ln V is 2.03. The net moment changes by −0.067 and −0.091 μB per formula unit.", "The remaining notes are on the crystal's structure and ground state.", "The magnetic order is undecided, since the lowest states are too close to rank with confidence.", "In its magnetic order, a distortion strains the crystal by up to 0.7% and shifts atoms by up to 0.08 Å, which is averaged out in the structure that is given."]}, "run_times": {"this_property": ["r²SCAN relaxation in a fixed cell, 9 runs (29 atoms, 300 k-points, spin-polarised): from 3.7 min (4 steps) to 24 min (7 steps) on 16 vCPUs, summing to 2.0 h."]}}